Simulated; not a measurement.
{"formula": "C16H12BrClO2S", "space_group": "P-1", "property": "refractive index and optical absorption", "method": {"name": "r²SCAN+rVV10 by independent particles, moved to HSE06's gap, without excitons, local fields, phonons or spin–orbit coupling", "program": "dft", "known_error": "In our tests on three crystals of molecules or rare-gas atoms the refractive index was 6 to 9% too high, partly because their relaxed cells are denser than the measured ones."}, "notes": ["Local fields, which are strong in a molecule or a molecular ion, would lower the index most along its bonds, and can halve the birefringence, though they hardly changed a carbonate's.", "The onsets rest on HSE06's gap, which is too narrow in such crystals, and leave out excitons, which lower a real edge and so take back much of that error, or reverse it. In our two tests, that gap lay 0.3 and 0.4 eV above the measured edge of absorption.", "Coordinates of k are in the reciprocal axes of the conventional cell.", "The remaining notes are on the crystal's structure and ground state.", "In a crystal of molecules, the gap in r²SCAN+rVV10 was typically 35 to 45% narrower than by G₀W₀ in our tests."], "values": {"refractive_index_at_long_wavelengths": 1.82, "electronic_permittivity": 3.31, "refractive_index_at_589_nm": 1.87, "refractive_index_at_589_nm_by_polarisation": {"at 36° from c": 1.8, "at 46° from a": 1.81, "at 45° from a": 2.0}, "birefringence_at_long_wavelengths": 0.172, "birefringence_at_589_nm": 0.194, "abbe_number": 21, "onset_of_direct_absorption_at_1_per_μm_eV": 4.32, "onset_above_band_gap_eV": 0.18, "onset_of_direct_absorption_at_10_per_μm_eV": 4.62, "direct_absorption_at_589_nm_per_μm": 0, "efficiency_of_an_ideal_solar_cell_0.5_μm_thick_by_direct_absorption_percent": 0.0}, "structure": {"cell": {"a": 6.066, "b": 9.886, "c": 12.494, "alpha": 83.83, "beta": 79.58, "gamma": 86.61}, "sites": [["C", "2i", 0.0065, 0.2258, 0.0017], ["C", "2i", 0.0148, 0.5558, 0.7842], ["C", "2i", 0.0336, 0.3197, 0.0725], ["C", "2i", 0.0414, 0.1515, 0.5692], ["C", "2i", 0.0547, 0.629, 0.5706], ["C", "2i", 0.113, 0.6599, 0.8301], ["C", "2i", 0.1757, 0.2057, 0.9014], ["C", "2i", 0.1671, 0.3238, 0.4251], ["C", "2i", 0.1769, 0.4801, 0.1452], ["C", "2i", 0.1787, 0.7981, 0.423], ["C", "2i", 0.1872, 0.8488, 0.9675], ["C", "2i", 0.2156, 0.2115, 0.4947], ["C", "2i", 0.2271, 0.6862, 0.4941], ["C", "2i", 0.3059, 0.7349, 0.8006], ["C", "2i", 0.3385, 0.8275, 0.8716], ["C", "2i", 0.3484, 0.5782, 0.1477], ["H", "2i", 0.1192, 0.1347, 0.8522], ["H", "2i", 0.2111, 0.3019, 0.8512], ["H", "2i", 0.2217, 0.9235, 0.0191], ["H", "2i", 0.3013, 0.3752, 0.3688], ["H", "2i", 0.2832, 0.6522, 0.2056], ["H", "2i", 0.3113, 0.8451, 0.363], ["H", "2i", 0.3349, 0.165, 0.9235], ["H", "2i", 0.3862, 0.1709, 0.4912], ["H", "2i", 0.3963, 0.6423, 0.4882], ["H", "2i", 0.401, 0.6302, 0.0665], ["H", "2i", 0.4244, 0.7226, 0.7262], ["H", "2i", 0.4964, 0.5268, 0.1746], ["O", "2i", 0.21, 0.4044, 0.0578], ["O", "2i", 0.3665, 0.4695, 0.6495], ["S", "2i", 0.1166, 0.4831, 0.6613], ["Br", "2i", 0.1123, -0.0024, 0.6633], ["Cl", "2i", 0.4193, 0.0796, 0.1621]], "relaxed_in": "r²SCAN+rVV10", "starting_structure": "a measured one from the Crystallography Open Database"}, "ground_state": {"method": "r²SCAN+rVV10", "program": "dft", "energy_above_hull_meV_per_atom": 243, "magnetic_order": "none"}, "notes_on_the_results": {"notes": ["Every transition is moved up by 0.82 eV, which makes the least direct gap 4.27 eV, as in HSE06. The band gap in HSE06 is 4.14 eV, and without phonons nothing is absorbed between the two.", "The transition across r²SCAN+rVV10's least direct gap, at the zone-boundary point k = (0.5, 0.5, 0.5), is forbidden or nearly so: its Kane energy 2|p|²/m is under 0.01 eV. The first transition at that point whose mean Kane energy is 1 eV or more lies 0.40 eV higher.", "Some polarisation reaches 1 per μm at 4.29 eV, and at 4.65 eV all of them do, a spread of 0.36 eV. The first polarisation lies at 21° from a and the last at 33° from c, 73° apart.", "Up to 11 eV, the mean ε₂, smoothed by 0.1 eV, has peaks of 4.7 at 4.9 eV, 4.2 at 5.7 eV, 1.8 at 7.4 eV and 2.8 at 9.5 eV."]}, "run_times": {"this_property": ["HSE06 single point with band energies (66 atoms, 8 k-points, bands at 5 k-points): 21 s on 32 vCPUs (AMD EPYC).", "r²SCAN+rVV10 single point with independent-particle optics (66 atoms, 24 k-points, 12-point k-mesh for the optics, 278 bands, k·p interpolation between the k-points): 56 s on 16 vCPUs (Intel Xeon).", "r²SCAN+rVV10 single point with independent-particle optics (66 atoms, 24 k-points, 1 k-point for the optics, 95 empty bands): 22 s on 16 vCPUs (AMD EPYC).", "Together these used 32 vCPU-minutes."]}}